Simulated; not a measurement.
{"formula": "FeTiO3", "space_group": "R-3", "property": "relaxed structure and ground state", "method": {"name": "optB88-vdW", "program": "VASP 6.6.1", "in_general": "The crystal is relaxed with density functional theory in VASP, a plane-wave PAW code, using optB88-vdW, a nonlocal van der Waals functional, with spin. DFT starts from a learned potential's guess (PET-MAD or PET-OMat) where that lies near the starting structure, and from the starting structure too where the guess goes far. A few collinear magnetic orders are tried wherever a moment survives, and the relaxation keeps the starting symmetry unless such an order lowers it. All this is at 0 K, for perfectly ordered crystals, without zero-point energy, spin–orbit coupling or a Hubbard U. VASP gives the energies, forces and stresses, and our own optimiser moves the atoms and the cell, with the stress corrected for the finite cutoff.", "caveats": ["This functional's exchange is a GGA's, which makes a magnetic insulator's gap far too narrow, or closes it. In our test rev-vdW-DF2 gave NiCl₂ 1.0 eV, where HSE06 gave 4.2.", "The ground state's runs didn't search the filling of the open d or f shell, so a state of lower energy, perhaps with a gap, may have been missed."]}, "notes": ["This functional's exchange is a GGA's, which makes a magnetic insulator's gap far too narrow, or closes it. In our test rev-vdW-DF2 gave NiCl₂ 1.0 eV, where HSE06 gave 4.2."], "structure": {"cell": {"a": 5.069, "c": 13.999}, "sites": [["Fe", "6c", 0, 0, 0.1481], ["Ti", "6c", 0, 0, 0.3522], ["O", "18f", 0.0162, 0.3644, 0.9202]], "relaxed_in": "optB88-vdW", "starting_structure": "a measured one from the Crystallography Open Database", "before_relaxation": {"space_group": "R-3", "cell": {"a": 5.088, "c": 14.091}, "sites": [["Fe", "6c", 0, 0, 0.1446], ["Ti", "6c", 0, 0, 0.3536], ["O", "18f", 0.0162, 0.373, 0.9217]]}}, "values": {"volume_Å3_per_atom": 10.39, "density_g_per_cm3": 4.85, "formation_energy_eV_per_atom": -2.474, "band_gap_eV": 0.0, "magnetic_order": "ferromagnetic", "net_spin_moment_μB_per_formula_unit": 4.0, "largest_atomic_spin_moment_μB": 3.35}, "measured": ["Measured at an unlisted temperature: a = 5.088 Å and c = 14.091 Å (Yamanaka et al., Physics and Chemistry of Minerals, 2007; COD 9010912). The relaxed volume is 1.4% smaller. In the measured cell, the relaxed fractional coordinates put every atom within 0.05 Å of its measured place."], "notes_on_the_results": {"notes": ["Relaxed FeTiO₃: space group R-3, 10 atoms in the primitive cell, 10.39 Å³ per atom, 4.85 g/cm³", "Neighbours: Fe has 6 O (3 at 2.05 and 3 at 2.16 Å) [FeO₆ octahedron, angles 78 to 100°]. Ti has 6 O (3 at 1.90 and 3 at 2.09 Å) [TiO₆ octahedron, uneven bonds, angles 81 to 101°]. O has 2 Ti at 1.90 and 2.09 Å and 2 Fe at 2.05 and 2.16 Å. The shortest Fe–Ti distance is 2.86 Å, Fe–Fe 2.97 Å and Ti–Ti 2.97 Å.", "Formation energy: −2.474 eV per atom, from ferromagnetic bcc Fe (space group Im-3m), hcp Ti (space group P6_3/mmc) and O₂ molecules.", "Magnetism: ferromagnetic, with a net moment of 4.00 μB per formula unit (μ₀M = 0.898 T). The moments within atomic spheres, whose radii are about 0.4 of each atom's shortest bond and so grow with it, are Fe 3.35, O 0.10 μB.", "This is the lowest state found from 14 collinear starts. On the structure relaxed from parallel spins, rougher runs with fewer k-points give the states these energies in meV per Fe, by the share of Fe–Fe pairs that are opposed: parallel, 0; none at 2.97 Å and half at 4.15 Å, +16.2; none at 2.97 Å and all at 4.15 Å, +32; 1/3 at 2.97 Å and none at 4.15 Å, +50; all at 2.97 Å and all at 4.15 Å, +205. With each relaxed and with the full k-points, the best other state of short period lies 16.1 meV per Fe higher. An order that turns over less often, as with two layers up and two down, or unevenly, as with one spin in four, lies closer to parallel spins, at +14.1 meV per Fe with the full k-points, but isn't counted as the best other state. The list leaves out further states, from +50 up.", "The Fe ions lie on a symmetry axis with their d level partly filled. Uniform strains that split it led to no clearly lower state, but no run started from a Jahn–Teller distortion that alternates from ion to ion. So optB88-vdW could have missed a gap that needs such a distortion, or an order of the orbitals or charges.", "Band gap (optB88-vdW): none, so it is a metal. The density of states at the Fermi level, averaged over about 0.1 eV, is 0.47 per eV per atom. Its spin polarisation is 100%, in favour of the minority spin. It is a half-metal: the majority spin has a gap of 1.80 eV, with the Fermi level 0.94 eV above the gap's lower edge."]}, "run_times": {"this_calculation": ["VASP, optB88-vdW single point, 13 runs (10 atoms): from 42 s (50 k-points, spin-polarised, light settings) to 6.3 min (98 k-points, spin-polarised, light settings) on 16 vCPUs, summing to 33 min.", "VASP, optB88-vdW single point, 10 runs (spin-polarised): from 1.7 min (20 atoms, 64 k-points, light settings) to 21 min (40 atoms, 128 k-points) on 32 vCPUs, summing to 70 min.", "The learned potential PET-OMat, finite-difference Hessian to precondition DFT's relaxation, 5 runs: from 9 s to 10 s (both of those: 10 atoms) on 4 vCPUs (AMD EPYC), summing to 47 s.", "VASP, optB88-vdW relaxation, 3 runs (10 atoms): from 2.3 min (100 k-points, 3 steps) to 12 min (6×6×6 k-mesh, spin-polarised, 5 steps) on 16 vCPUs, summing to 24 min.", "VASP, optB88-vdW relaxation, 2 runs (spin-polarised): 31 min (40 atoms, 64 k-points, 4 steps) and 33 min (20 atoms, 108 k-points, 6 steps) on 32 vCPUs (AMD EPYC).", "VASP, optB88-vdW single point with band energies (10 atoms, 8×8×8 k-mesh, bands at 322 k-points, spin-polarised): 10 min on 16 vCPUs (Intel Xeon).", "Together these used 89 vCPU-hours."]}}